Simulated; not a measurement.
{"formula": "C12H18N2O4", "space_group": "P2_1", "property": "refractive index and optical absorption", "method": {"name": "r²SCAN+rVV10 by independent particles, moved to HSE06's gap, without excitons, local fields, phonons or spin–orbit coupling", "program": "dft", "known_error": "In our tests on three crystals of molecules or rare-gas atoms the refractive index was 6 to 9% too high, partly because their relaxed cells are denser than the measured ones."}, "notes": ["The onsets rest on HSE06's gap, which is too narrow in such crystals, and leave out excitons, which lower a real edge and so take back much of that error, or reverse it. In our two tests, that gap lay 0.3 and 0.4 eV above the measured edge of absorption.", "Coordinates of k are in the reciprocal axes of the conventional cell.", "The remaining notes are on the crystal's structure and ground state.", "In a crystal of molecules, the gap in r²SCAN+rVV10 was typically 35 to 45% narrower than by G₀W₀ in our tests."], "caution": "Some of these results are doubtful; see the notes after them.", "structure": {"cell": {"a": 5.985, "b": 7.62, "c": 13.125, "beta": 101.73}, "sites": [["C", "2a", 0.0708, 0, 0.0916], ["C", "2a", 0.0481, 0.1049, 0.4134], ["C", "2a", 0.0945, 0.1035, 0.5303], ["C", "2a", 0.1529, 0.5999, 0.9402], ["C", "2a", 0.235, 0.432, 0.2093], ["C", "2a", 0.2596, 0.0236, 0.3841], ["C", "2a", 0.2911, 0.535, 0.0437], ["C", "2a", 0.2964, 0.5852, 0.857], ["C", "2a", 0.3497, 0.0896, 0.8439], ["C", "2a", 0.406, 0.1233, 0.7388], ["C", "2a", 0.3911, 0.5423, 0.2888], ["C", "2a", 0.4006, 0.9564, 0.4849], ["H", "2a", 0.0415, 0.8594, 0.0992], ["H", "2a", 0.0126, 0.2392, 0.3862], ["H", "2a", 0.1057, 0.5265, 0.6133], ["H", "2a", 0.1628, 0.0463, 0.1672], ["H", "2a", 0.0867, 0.3899, 0.2397], ["H", "2a", 0.1814, 0.0168, 0.0359], ["H", "2a", 0.1159, 0.7386, 0.9513], ["H", "2a", 0.1927, 0.1567, 0.8508], ["H", "2a", 0.222, 0.915, 0.3293], ["H", "2a", 0.2094, 0.6456, 0.7843], ["H", "2a", 0.3259, 0.3153, 0.1907], ["H", "2a", 0.3228, 0.9487, 0.8533], ["H", "2a", 0.3135, 0.6109, 0.345], ["H", "2a", 0.33, 0.4477, 0.8418], ["H", "2a", 0.352, 0.2472, 0.7013], ["H", "2a", 0.363, 0.1205, 0.3532], ["H", "2a", 0.359, 0.4019, 0.0357], ["H", "2a", 0.4609, 0.6495, 0.8817], ["O", "2a", 0.0198, 0.6671, 0.4126], ["O", "2a", 0.1475, 0.5287, 0.1169], ["O", "2a", 0.4237, 0.3724, 0.5019], ["O", "2a", 0.4762, 0.6519, 0.0735], ["N", "2a", 0.2962, 0.012, 0.5644], ["N", "2a", 0.378, 0.9675, 0.6689]], "relaxed_in": "r²SCAN+rVV10", "starting_structure": "a measured one from the Crystallography Open Database"}, "values": {"refractive_index_at_long_wavelengths": 1.63, "electronic_permittivity": 2.66, "refractive_index_at_589_nm": 1.65, "refractive_index_at_589_nm_by_polarisation": {"along b": 1.6, "at 32° from c": 1.66, "at 20° from a": 1.68}, "birefringence_at_long_wavelengths": 0.075, "birefringence_at_589_nm": 0.082, "abbe_number": 51, "onset_of_direct_absorption_at_1_per_μm_eV": 5.52, "onset_above_band_gap_eV": 0.05, "onset_of_direct_absorption_at_10_per_μm_eV": 5.52, "direct_absorption_at_589_nm_per_μm": 0, "efficiency_of_an_ideal_solar_cell_0.5_μm_thick_by_direct_absorption_percent": 0.0}, "ground_state": {"method": "r²SCAN+rVV10", "program": "dft", "energy_above_hull_meV_per_atom": 225, "magnetic_order": "none"}, "notes_on_the_results": {"notes": ["Every transition is moved up by 1.07 eV, which makes the least direct gap 5.52 eV, as in HSE06. The band gap in HSE06 is 5.47 eV, and without phonons nothing is absorbed between the two.", "The transition across r²SCAN+rVV10's least direct gap, at a point near k = (0.14, 0, 0.36), is weak: its Kane energy 2|p|²/m is 0.64 eV, as a mean over polarisations. The first transition at that point whose mean Kane energy is 1 eV or more lies 2.25 eV higher. But absorption is strong just above that gap, so the transition across the least direct gap doesn't describe the edge.", "Some polarisation reaches 1 per μm at 5.52 eV, but from 6.20 to 6.49 eV none does, and only at 6.63 eV do they all. The first polarisation lies at 17° from a and the last along b, 90° apart. In between, the strongest absorption falls back to 0.00 per μm, at 6.30 eV.", "Up to 13 eV, the mean ε₂, smoothed by 0.1 eV, has 5 peaks, of which the lowest in energy and the most prominent are 1.8 at 5.7 eV, 0.83 at 6.9 eV, 1.8 at 7.7 eV and 1.6 at 8.2 eV.", "A weaker band lies below the main absorption, and the onset at 1 per μm may be either's.", "The remaining notes are on the crystal's structure and ground state.", "Its volume ends 5% smaller than in the measured structure from which it began. The calculation leaves out thermal and zero-point expansion.", "Another structure of this formula, a measured one (COD 2210806) in space group C2/c, made of separate C₆H₉O₂N molecules, lies 65 meV per atom below the crystal."]}, "run_times": {"this_property": ["HSE06 single point with band energies (72 atoms, 18 k-points, bands at 7 k-points): 58 s on 32 vCPUs (Intel Xeon).", "r²SCAN+rVV10 single point with independent-particle optics (72 atoms, 30 k-points, 255 bands, k·p interpolation between the k-points): 73 s on 16 vCPUs (Intel Xeon).", "r²SCAN+rVV10 single point with independent-particle optics (72 atoms, 30 k-points, 1 k-point for the optics, 102 empty bands): 64 s on 16 vCPUs (Intel Xeon).", "Together these used 67 vCPU-minutes."]}}